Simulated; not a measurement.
{"formula": "GeSe", "space_group": "Fm-3m", "property": "Bader charges", "method": {"name": "r²SCAN, with Bader's analysis of the density", "program": "our DFT code", "known_error": "In our tests on over 100 crystals, our DFT code's and VASP's mean charges of an element differed by 0.01 e in the median, and by about 0.3 e at most, in perchlorates, where our DFT code's match a calculation with all the electrons."}, "notes": ["A Bader charge is not an oxidation state: in a salt it's usually smaller, and in an alloy it also counts how the atoms share the space.", "Our own script averages the atoms' charges, and gives any maximum of the density on a bond between two like atoms of a non-metal or metalloid to those atoms.", "Electrons between the atoms, as in an electride, count as an atom's unless the density has a maximum there.", "The remaining notes are on the crystal's structure and ground state.", "A real form can lie above another if it is made at high pressure or temperature. DFT can also misrank two forms, as r²SCAN puts rutile above anatase, and hcp Co above bcc."], "caution": "The crystal's structure or ground state is in some doubt; see the notes after the results.", "structure": {"cell": {"a": 5.619}, "sites": [["Ge", "4a", 0, 0, 0], ["Se", "4b", 0.5, 0.5, 0.5]], "relaxed_in": "r²SCAN", "starting_structure": "a calculated one from the Materials Project"}, "values": {"mean_charges_e": {"Ge": 0.72, "Se": -0.72}, "mean_basin_volumes_Å3": {"Ge": 18.0, "Se": 26.3}}, "ground_state": {"method": "r²SCAN", "program": "our DFT code", "energy_above_hull_meV_per_atom": 100, "magnetic_order": "none"}, "notes_on_the_results": {"notes": ["The remaining notes are on the crystal's structure and ground state.", "Another structure of this formula, one from Alexandria in space group R-3m, whose strongest bonds, judged by their lengths, form layers, lies 97 meV per atom below the crystal.", "The ground state's bands, in r²SCAN, touch or overlap only slightly, and that functional can close a real gap."]}, "run_times": {"this_property": ["Our DFT code, r²SCAN single point with Bader charges (2 atoms, 17×17×17 k-mesh): 3 s on 4 vCPUs (AMD EPYC)."]}}